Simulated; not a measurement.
{"formula": "Sr2NiPaO6", "space_group": "C2/m", "property": "band gap", "method": {"name": "HSE06, without phonons or spin–orbit coupling, but for the values that name the coupling", "program": "dft", "known_error": "In our tests on 44 magnetic insulators of 3d metals, HSE06 missed the measured gap, mostly an edge of absorption, by 0.7 eV on average, and was usually too wide."}, "notes": ["The least direct gap is taken within one spin.", "HSE06's band edges were sought on its k-mesh, at points where the ground state's bands lie at or near their edges, and where its own levels pointed to a narrower gap. So a place that symmetry doesn't fix is usually taken from those bands, and is only rough.", "HSE06 can hold up moments and open a false gap in a compound that is really a metal, as many with one d electron or a mixed valence are.", "That is with the moments along c, and is only an estimate, since a magnet's band edges may be other states in the two methods.", "Coordinates of k are in the reciprocal axes of the conventional cell.", "The remaining notes are on the crystal's structure and ground state.", "Few compounds of Pa have been made, so a missing competing phase is likelier than usual.", "r²SCAN+U can choose the wrong magnetic order, or give one to a crystal that really has none."], "caution": "The crystal's structure or ground state is in some doubt; see the notes after the results.", "values": {"band_gap_eV": 1.73, "gap_type": "indirect", "valence_top_at": "zone-boundary point k = (1, 0, −0.5)", "conduction_bottom_at": "zone-boundary point k = (1, 0, 0)", "least_direct_gap_eV": 2.03, "least_direct_gap_at": "near k = (0.68, 0, −0.06)", "band_gap_with_spin_orbit_eV": 1.69, "sizes_of_the_largest_moments_within_atomic_spheres_μB": {"Ni": 0.92}}, "structure": {"cell": {"a": 10.002, "b": 5.636, "c": 5.742, "beta": 122.85}, "sites": [["Sr", "4i", 0.2569, 0, 0.7711], ["Ni", "2a", 0, 0, 0], ["Pa", "2d", 0, 0.5, 0.5], ["O", "4i", 0.2534, 0, 0.327], ["O", "8j", 0.0396, 0.236, 0.8079]], "relaxed_in": "r²SCAN+U (U = 2.4 eV on Ni)", "starting_structure": "a calculated one from the Alexandria database"}, "ground_state": {"method": "r²SCAN+U", "program": "dft", "energy_above_hull_meV_per_atom": 53, "band_gap_eV": 0.29, "band_gap_with_spin_orbit_eV": 0.25, "magnetic_order": "ferromagnetic", "kind_of_order_is_decided_in_this_method": false}, "notes_on_the_results": {"notes": ["Both edges belong to the majority spin.", "The gap with spin–orbit coupling is HSE06's, less the 0.04 eV that the coupling takes from the gap in r²SCAN+U on this structure.", "The coupling changes the ground state's gap by at most a third, and on average narrows its direct gaps by under a third of the least one, so the bands are taken not to be inverted by it.", "The remaining notes are on the crystal's structure and ground state.", "The magnetic order is undecided, since the lowest states are too close to rank with confidence.", "The gap depends on the order: in r²SCAN+U and on the same k-points, another state, with opposed spins and no net moment, has a gap that is 0.18 eV wider."]}, "run_times": {"this_property": ["HSE06 single point with band energies, 3 runs (10 atoms, 48 k-points, spin-polarised): from 1.8 min (bands at 14 k-points) to 5.3 min (bands at 15 k-points) on 16 vCPUs, summing to 9.2 min."]}}